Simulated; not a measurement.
{"step": "star-C4* → CCC* + C*", "abbreviations": {"star-C4": "three bare carbon atoms around a fourth, C4"}, "face": "Rh(111)", "about": "Part of a survey of atoms and small clusters of C, B, Si and P, some with N or O, which a precursor or co-reactant might leave in the thermal atomic layer deposition of Rh on itself. The slab was cut from the crystal at rev-vdW-DF2's lattice (a = 3.811 Å), and is 6.6 Å thick, with its lowest 50% of atoms held. In rev-vdW-DF2's tests of this slab with Cl, CO and an adatom, a finer k-mesh than the energies' moved an energy of adsorption by up to 0.01 eV (0.6%), a wider cell (where the site was the same) by 0.04 eV (2.1%), and more held layers by 0.06 eV (3.0%), where the percentages are of those energies' mean size. The clean slab has no moment in rev-vdW-DF2, but r²SCAN+rVV10 has a magnetic state that is 3 meV an atom lower, which isn't used.", "method": "Plane-wave PAW DFT in our DFT code. rev-vdW-DF2 made the structures and vibrations, from starts that learned potentials proposed, and r²SCAN+rVV10, optB88-vdW and RPBE are single points on those structures. optB88-vdW is close kin to rev-vdW-DF2, so their agreement shows little, and RPBE has no dispersion, so it binds large fragments too weakly. A star marks what is adsorbed. Each fragment is alone in its cell on a clean face, where a film that grows is crowded and rough. Energies are electronic, with no zero-point energy unless they say so. The slab is Rh64, with its lowest 32 atoms held, in a cell of 1.01 nm² by 22.5 Å, with a dipole correction. Its k-mesh is 2×2 shifted for structures and 3×3 shifted for energies, which are extrapolated from a Gaussian smearing of 0.2 eV. Each energy had a search for lower electronic states. rev-vdW-DF2's also tested for a magnet, and the other methods have spin only where it found one. Wavenumbers are with the slab held still, so by the reduced mass the stretch of a bond to one of its atoms is too low, by up to about half where that atom is much the lighter. Reactants and products are each at their lowest found, and apart, from runs that aren't among those timed here. Atoms count as bonded within 1.22 times the sum of their covalent radii plus 0.1 Å, and hollows of different stacking aren't told apart.", "search": "The learned potential PET-MAD began 18 scans and 40 guesses with the bonds half made, and refined the lowest, which it also tried at 24 other places. Another learned potential climbed from 32 copies of the lowest tops. DFT tried 2 of the lowest paths, and a lower one may exist. Moves between sites and conformers are taken to be faster than the step. One calculator jumped between all these structures, which is the likely cause of any warning on its trajectory's energy.", "known_errors": ["Against 15 barriers of small molecules on Ru, Rh, Ir and NiAl, derived from measurements (three are those of functionals that match molecular beams, one of them RPBE), the mean absolute error was 0.41 eV (46% of the mean size) in rev-vdW-DF2, 0.50 (55%) in r²SCAN+rVV10, 0.35 (39%) in optB88-vdW and 0.16 (18%) in RPBE. On average rev-vdW-DF2 put the 7 from the gas 0.56 eV (77%) too low, the 5 splittings on the surface 0.29 eV (31%) too low and the 3 recombinations 0.28 eV (22%) too high. In rev-vdW-DF2, 29 differences between them of over 0.2 eV (0.87 on average) were 58% off, and 86% had the right sign. So rev-vdW-DF2 missed our pass mark (0.2 eV and 25%, with differences under 50% off and 85% right in sign). RPBE met it. Trends between faces are barely tested. No measured case had a halogen, a precursor or a large ligand, or was on Mo or a silicide.", "No measured case had B, Si, P, a bare cluster or a C–C scission, and the error in an energy of formation grows with each atom.", "A random 162 steps were searched again on PET-MAD alone, about three times as hard and from another seed. In rev-vdW-DF2 its top was over 0.1 eV lower (about 14% of a typical barrier) in 24, and that much higher in 11. Only 10 of the lower ones were converged saddles that lead to the products, and those were at most 0.5 eV lower.", "As a test of the program alone, VASP made r²SCAN+rVV10 single points on the same structures for 1099 steps of smaller fragments without spin. Its barriers differed from our DFT code's by a mean 0.004 eV (0.6% of their mean size), and by at most 0.03."], "outcome": "The top is a saddle that was converged on DFT's forces, with a negative curvature along its mode. DFT relaxations from its two sides gave the structures before and after it. Those could stop at 0.05 eV/Å, so either may be a shelf and no true minimum.", "top_above_the_reactants_eV": {"rev-vdW-DF2": 0.65, "r²SCAN+rVV10": 0.63, "optB88-vdW": 0.63, "RPBE": 0.7, "range": "0.07 eV, 11% of their mean size (0.02 eV without RPBE)"}, "reaction_energy_eV": {"rev-vdW-DF2": -0.65, "r²SCAN+rVV10": -0.89, "optB88-vdW": -0.66, "RPBE": -0.58, "range": "0.31 eV, 45% of their mean size (0.24 eV without RPBE)", "signs": "agree"}, "rates": {"about": "By transition-state theory, at kT/h over the highest in free energy of the top and the two sides, with no tunnelling, diffusion or count of equivalent paths. Where two fragments meet, a constant is per site, and is to be multiplied by both coverages. The adsorbate's atoms vibrate harmonically on a rigid slab, with imaginary modes and those under 50 cm⁻¹ raised to that, which understates the entropy of what is loosely bound.", "°C": [200, 300, 400], "forward": {"rev-vdW-DF2_zero_point_change_to_the_top_eV": -0.06, "rev-vdW-DF2_prefactor_over_the_top_at_300_°C_per_s": "1.3e+13", "log10_rate_constant_per_s": {"rev-vdW-DF2": [6.8, 8.0, 8.8], "r²SCAN+rVV10": [7.0, 8.1, 8.9], "optB88-vdW": [7.0, 8.1, 8.9], "RPBE": [6.3, 7.5, 8.4], "range": [0.7, 0.6, 0.5], "range_without_RPBE": [0.2, 0.1, 0.1]}}, "backward": {"rev-vdW-DF2_zero_point_change_to_the_top_eV": -0.03, "rev-vdW-DF2_prefactor_over_the_top_at_300_°C_per_s": "4.4e+12", "log10_rate_constant_per_s": {"rev-vdW-DF2": [-1.0, 1.4, 3.1], "r²SCAN+rVV10": [-3.2, -0.4, 1.5], "optB88-vdW": [-0.9, 1.5, 3.2], "RPBE": [-0.7, 1.6, 3.3], "range": [2.5, 2.0, 1.8], "range_without_RPBE": [2.3, 1.9, 1.7]}}}, "in_rev-vdW-DF2": {"apart": {"star-C4*": "C to 3 Rh (×3); C to 1 Rh", "C*": "C to 3 Rh", "CCC*": "C to 3 Rh (×2); C to 1 Rh"}, "along_the_path": {"before": {"eV_against_the_top_on_the_structures_mesh": -0.66, "parting_C2–C3_Å": 1.51, "bonded": "C to 3 Rh (×3); C to 1 Rh"}, "top": {"eV_against_the_top_on_the_structures_mesh": 0.0, "parting_C2–C3_Å": 2.17, "bonded": "C to 3 Rh (×3); C to 1 Rh"}, "after": {"eV_against_the_top_on_the_structures_mesh": -0.63, "parting_C2–C3_Å": 3.1, "bonded": "C to 3 Rh (×4)"}}, "at_the_top": {"bonds_to_the_slab_Å": {"C1–Rh(s)": [1.98, 2.03, 2.12], "C2–Rh(s)": [2.08], "C3–Rh(s)": [1.9, 1.91, 2.06], "C4–Rh(s)": [1.99, 2.03, 2.12]}, "own_bonds_Å": {"C1–C2": 1.43, "C2–C4": 1.43}, "bader_charge_e": -1.0, "bader_charges_e": {"C1": -0.29, "C2": -0.09, "C3": -0.34, "C4": -0.29}, "work_function_eV": {"clean": 5.43, "with_it": 5.67}, "d_band_centre_of_the_bonded_atoms_when_clean_eV": -1.77, "largest_move_of_a_slab_atom_Å": 0.18, "wavenumbers_cm-1": "358i 307 342 427 477 482 493 498 544 562 942 1089", "structure_Å": "C1 0.00 0.00 1.32; C2 -1.24 -0.44 1.88; C3 -1.24 -2.48 1.15; C4 -2.48 0.00 1.32; Rh(s) -1.24 -0.89 -0.15; Rh(s) 1.47 -0.80 0.18; Rh(s) 0.11 1.57 0.11; Rh(s) -2.65 -3.21 0.11; Rh(s) 0.17 -3.21 0.10; Rh(s) -3.95 -0.79 0.18; Rh(s) -2.59 1.56 0.10"}}, "run_times": ["a search for a fragment's poses with the learned potential PET-MAD (68 atoms): 256 s on 16 vCPUs (AMD EPYC).", "a search for a step's saddles with the learned potential PET-MAD (68 atoms): 242 s on 16 vCPUs (Intel Xeon).", "rev-vdW-DF2 search for a saddle and its ends in our DFT code, with the learned potential PET-MAD choosing the steps (68 atoms): 506 s on 16 vCPUs (AMD EPYC).", "rev-vdW-DF2 relaxation of a slab in our DFT code (64 atoms): 27 s on 16 vCPUs (AMD EPYC).", "rev-vdW-DF2 single point on a slab in our DFT code, with a search for lower electronic states, 3 runs (64 to 68 atoms): 21 to 635 s each on 16 vCPUs (AMD EPYC, Intel Xeon).", "r²SCAN+rVV10 single point on a slab in our DFT code, with a search for lower electronic states, 2 runs (64 to 68 atoms): 103 to 228 s each on 16 vCPUs (AMD EPYC, Intel Xeon).", "optB88-vdW single point on a slab in our DFT code, with a search for lower electronic states, 2 runs (64 to 68 atoms): 43 to 169 s each on 16 vCPUs (AMD EPYC, Intel Xeon).", "RPBE single point on a slab in our DFT code, with a search for lower electronic states, 2 runs (64 to 68 atoms): 26 to 84 s each on 16 vCPUs (AMD EPYC, Intel Xeon).", "searches for saddles and their ends with a learned potential, and not DFT (68 atoms): 5 s on one shared H100.", "rev-vdW-DF2 force constants of an adsorbate by finite differences in our DFT code (68 atoms): 400 s on 16 vCPUs (AMD EPYC)."]}